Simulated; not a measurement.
{"formula": "BaPt2S3", "space_group": "P4_12_12", "property": "infrared spectrum", "method": {"name": "r²SCAN, from the harmonic vibrations at Γ and the Born charges", "program": "dft", "known_error": "In our tests of r²SCAN on 200 measured infrared and Raman lines of 41 crystals, half of the frequencies were within 1.6% and nine in ten within 7%, soft ones worst, but no intensity was compared with a measurement."}, "notes": ["By symmetry, the optical modes are 8A1 + 10B1 + 8B2, seen in Raman spectra alone; 9A2, seen in infrared spectra alone; and 17E, seen in both Raman and infrared spectra.", "Only a few kinds of bond are examined in naming a mode's motion, so it may also stretch others.", "The lines are at their harmonic, transverse frequencies. Stability away from Γ wasn't calculated. Intensities are areas, averaged over directions and for a mole of the formula as it's written. A relative one has the largest as 100, and is null where symmetry forbids the line. Brackets give the direction of the field that is absorbed. Only the main shares of the kinetic energy are given.", "The values leave out spin–orbit coupling.", "The remaining notes are on the crystal's structure and ground state.", "The gap in r²SCAN is typically 20 to 30% too narrow, by our tests."], "caution": "Some of these results are doubtful; see the notes after them.", "structure": {"cell": {"a": 6.815, "c": 12.387}, "sites": [["Ba", "4a", 0.1768, 0.1768, 0], ["Pt", "8b", 0.0062, 0.25, 0.3749], ["S", "4a", 0.7444, 0.7444, 0], ["S", "8b", 0.165, 0.256, 0.7461]], "relaxed_in": "r²SCAN", "starting_structure": "a measured one from the Crystallography Open Database"}, "values": {"infrared_active_lines": 26, "strongest_line_cm-1": 331, "its_intensity_km_per_mol": 149, "total_intensity_km_per_mol": 757, "highest_polar_longitudinal_frequency_cm-1": 427, "lines": [{"frequency_cm-1": 28, "symmetry": "B1", "relative_intensity": null, "raman_active": true, "kinetic_energy": "Ba 87%"}, {"frequency_cm-1": 32, "symmetry": "B1", "relative_intensity": null, "raman_active": true, "kinetic_energy": "Pt 78%, S 22%"}, {"frequency_cm-1": 36, "symmetry": "A1", "relative_intensity": null, "raman_active": true, "kinetic_energy": "Pt 59%, Ba 21%, S 20%"}, {"frequency_cm-1": 43, "symmetry": "E (⊥ c)", "relative_intensity": 40, "raman_active": true, "kinetic_energy": "Ba 79%"}, {"frequency_cm-1": 46, "symmetry": "A1", "relative_intensity": null, "raman_active": true, "kinetic_energy": "Ba 62%, Pt 20%, S 18%"}, {"frequency_cm-1": 49, "symmetry": "A2 (∥ c)", "relative_intensity": 1, "raman_active": false, "kinetic_energy": "Ba 92%"}, {"frequency_cm-1": 53, "symmetry": "E (⊥ c)", "relative_intensity": 22, "raman_active": true, "kinetic_energy": "Ba 70%, S 20%"}, {"frequency_cm-1": 60, "symmetry": "B2", "relative_intensity": null, "raman_active": true, "kinetic_energy": "Ba 79%, Pt 15%"}, {"frequency_cm-1": 71, "symmetry": "B1", "relative_intensity": null, "raman_active": true, "kinetic_energy": "Pt 95%"}, {"frequency_cm-1": 73, "symmetry": "E (⊥ c)", "relative_intensity": 2, "raman_active": true, "kinetic_energy": "Pt 54%, Ba 36%"}, {"frequency_cm-1": 78, "symmetry": "A2 (∥ c)", "relative_intensity": 4, "raman_active": false, "kinetic_energy": "Pt 72%, Ba 17%"}, {"frequency_cm-1": 80, "symmetry": "E (⊥ c)", "relative_intensity": 17, "raman_active": true, "kinetic_energy": "Pt 49%, Ba 37%"}, {"frequency_cm-1": 83, "symmetry": "B2", "relative_intensity": null, "raman_active": true, "kinetic_energy": "Pt 73%, Ba 19%"}, {"frequency_cm-1": 84, "symmetry": "A2 (∥ c)", "relative_intensity": 43, "raman_active": false, "kinetic_energy": "Ba 66%, Pt 32%"}, {"frequency_cm-1": 88, "symmetry": "B1", "relative_intensity": null, "raman_active": true, "kinetic_energy": "Ba 75%, S 20%"}, {"frequency_cm-1": 92, "symmetry": "E (⊥ c)", "relative_intensity": 7, "raman_active": true, "kinetic_energy": "Pt 93%"}, {"frequency_cm-1": 96, "symmetry": "A1", "relative_intensity": null, "raman_active": true, "kinetic_energy": "S 76%"}, {"frequency_cm-1": 98, "symmetry": "E (⊥ c)", "relative_intensity": 0, "raman_active": true, "kinetic_energy": "Pt 69%, S 19%"}, {"frequency_cm-1": 99, "symmetry": "B1", "relative_intensity": null, "raman_active": true, "kinetic_energy": "S 66%, Ba 34%"}, {"frequency_cm-1": 107, "symmetry": "E (⊥ c)", "relative_intensity": 0, "raman_active": true, "kinetic_energy": "S 58%, Ba 38%"}, {"frequency_cm-1": 115, "symmetry": "A1", "relative_intensity": null, "raman_active": true, "kinetic_energy": "Pt 88%"}, {"frequency_cm-1": 116, "symmetry": "B2", "relative_intensity": null, "raman_active": true, "kinetic_energy": "Pt 87%"}, {"frequency_cm-1": 120, "symmetry": "B1", "relative_intensity": null, "raman_active": true, "kinetic_energy": "Pt 87%"}, {"frequency_cm-1": 125, "symmetry": "A1", "relative_intensity": null, "raman_active": true, "kinetic_energy": "Pt 90%"}, {"frequency_cm-1": 136, "symmetry": "E (⊥ c)", "relative_intensity": 40, "raman_active": true, "kinetic_energy": "Pt 89%"}, {"frequency_cm-1": 167, "symmetry": "A2 (∥ c)", "relative_intensity": 0, "raman_active": false, "kinetic_energy": "S 58%, Pt 41%"}, {"frequency_cm-1": 168, "symmetry": "B2", "relative_intensity": null, "raman_active": true, "kinetic_energy": "S 76%, Pt 23%"}, {"frequency_cm-1": 169, "symmetry": "E (⊥ c)", "relative_intensity": 24, "raman_active": true, "kinetic_energy": "S 66%, Pt 33%"}, {"frequency_cm-1": 183, "symmetry": "A2 (∥ c)", "relative_intensity": 25, "raman_active": false, "kinetic_energy": "Pt 61%, S 37%"}, {"frequency_cm-1": 188, "symmetry": "E (⊥ c)", "relative_intensity": 7, "raman_active": true, "kinetic_energy": "Pt 75%, S 25%"}, {"frequency_cm-1": 190, "symmetry": "B2", "relative_intensity": null, "raman_active": true, "kinetic_energy": "Pt 83%, S 16%"}, {"frequency_cm-1": 312, "symmetry": "A2 (∥ c)", "relative_intensity": 99, "raman_active": false, "kinetic_energy": "S 83%, Pt 16%", "motion": "stretches Pt–S"}, {"frequency_cm-1": 317, "symmetry": "E (⊥ c)", "relative_intensity": 0, "raman_active": true, "kinetic_energy": "S 97%", "motion": "stretches Pt–S"}, {"frequency_cm-1": 320, "symmetry": "B2", "relative_intensity": null, "raman_active": true, "kinetic_energy": "S 86%", "motion": "stretches Pt–S"}, {"frequency_cm-1": 322, "symmetry": "E (⊥ c)", "relative_intensity": 14, "raman_active": true, "kinetic_energy": "S 87%", "motion": "stretches Pt–S"}, {"frequency_cm-1": 325, "symmetry": "A2 (∥ c)", "relative_intensity": 4, "raman_active": false, "kinetic_energy": "S 99%", "motion": "stretches Pt–S"}, {"frequency_cm-1": 328, "symmetry": "B2", "relative_intensity": null, "raman_active": true, "kinetic_energy": "S 97%", "motion": "stretches Pt–S"}, {"frequency_cm-1": 328, "symmetry": "A1", "relative_intensity": null, "raman_active": true, "kinetic_energy": "S 88%", "motion": "stretches Pt–S"}, {"frequency_cm-1": 329, "symmetry": "B1", "relative_intensity": null, "raman_active": true, "kinetic_energy": "S 83%, Pt 17%", "motion": "stretches Pt–S"}, {"frequency_cm-1": 331, "symmetry": "E (⊥ c)", "relative_intensity": 100, "raman_active": true, "kinetic_energy": "S 83%, Pt 17%", "motion": "stretches Pt–S"}, {"frequency_cm-1": 334, "symmetry": "B1", "relative_intensity": null, "raman_active": true, "kinetic_energy": "S 99%", "motion": "stretches Pt–S"}, {"frequency_cm-1": 341, "symmetry": "E (⊥ c)", "relative_intensity": 24, "raman_active": true, "kinetic_energy": "S 97%", "motion": "stretches Pt–S"}, {"frequency_cm-1": 344, "symmetry": "A1", "relative_intensity": null, "raman_active": true, "kinetic_energy": "S 94%", "motion": "stretches Pt–S"}, {"frequency_cm-1": 355, "symmetry": "B1", "relative_intensity": null, "raman_active": true, "kinetic_energy": "S 83%, Pt 17%", "motion": "stretches Pt–S"}, {"frequency_cm-1": 358, "symmetry": "A1", "relative_intensity": null, "raman_active": true, "kinetic_energy": "S 85%, Pt 15%", "motion": "stretches Pt–S"}, {"frequency_cm-1": 371, "symmetry": "E (⊥ c)", "relative_intensity": 0, "raman_active": true, "kinetic_energy": "S 100%", "motion": "stretches Pt–S"}, {"frequency_cm-1": 409, "symmetry": "A2 (∥ c)", "relative_intensity": 0, "raman_active": false, "kinetic_energy": "S 96%", "motion": "stretches Pt–S"}, {"frequency_cm-1": 410, "symmetry": "E (⊥ c)", "relative_intensity": 28, "raman_active": true, "kinetic_energy": "S 89%", "motion": "stretches Pt–S"}, {"frequency_cm-1": 412, "symmetry": "B2", "relative_intensity": null, "raman_active": true, "kinetic_energy": "S 99%", "motion": "stretches Pt–S"}, {"frequency_cm-1": 417, "symmetry": "A2 (∥ c)", "relative_intensity": 5, "raman_active": false, "kinetic_energy": "S 94%", "motion": "stretches Pt–S"}, {"frequency_cm-1": 427, "symmetry": "E (⊥ c)", "relative_intensity": 1, "raman_active": true, "kinetic_energy": "S 97%", "motion": "stretches Pt–S"}, {"frequency_cm-1": 445, "symmetry": "B1", "relative_intensity": null, "raman_active": true, "kinetic_energy": "S 100%", "motion": "stretches Pt–S"}]}, "ground_state": {"method": "r²SCAN", "program": "dft", "energy_above_hull_meV_per_atom": 0, "magnetic_order": "none"}, "notes_on_the_results": {"notes": ["The second strongest line, at 312 cm⁻¹, is 99% as strong as the strongest, so a small error could make them change places.", "The Born charges, as means over directions and each element's atoms, are 2.98 for Ba, −0.32 for Pt and −0.78 for S. A line's dipole needn't follow from the mean Born charges, since their principal values run from −2.00 to 0.98 for Pt and from −1.85 to 1.01 for S."]}, "run_times": {"this_property": ["r²SCAN DFPT Γ-point phonons, permittivity and Born charges with their ground state (24 atoms, 36 k-points, further k-points of its own for the field's response): 3.7 min on 16 vCPUs (AMD EPYC)."]}}